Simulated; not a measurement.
{"material": "amorphous SiO₂/largely crystalline HfO₂ with an oxide layer of 50% Mg and 50% Th", "family": "dipole layers between amorphous silica and largely crystalline hafnia", "design": {"dopant": "Th", "codopant": "Mg", "share": 50}, "added_cations_1e14_per_cm2": {"Mg": 3.63, "Th": 3.63}, "method": "Learned potentials made this structure. NEP89 quenched the two films, and PET-MAD relaxed them, and then, with every mass set to 25 u, melted the middle of the stack at 5000 K, held it at 3200 K for 4.5 ps, cooled it to 1400 K in 9 ps and then to 100 K, and relaxed it. r²SCAN at 500 eV (PAW, Γ point, dipole correction) then relaxed it for up to 12 steps, towards 0.12 eV/Å. Atoms tagged 0 stayed where the potentials put them, and those tagged 2 moved as one body. The undoped stacks' and crystalline oxides' values were calculated beforehand in the DFT code, with the same PAW files. A threshold shift is the vacuum step of a blank, which is the same stack with a layer of HfO₂, less this stack's.", "check_against_measurements": "This method missed its check: for six elements, differences between mean shifts were 0.32 V off, where 0.25 was allowed and predicting no change gives 0.44. That supports a large change's direction, and not its size. The other quantities are unchecked. No measured shift was compared for Th.", "limits": "There is no silicon channel, gate metal or fixed charge, and the layer was put at the interface by hand. The potentials have no explicit long-range electrostatics. PET-MAD's energies favour large dipoles more than r²SCAN's do, so it probably exaggerates differences between layers. The slab's free faces can set its gap. The melt's height is fixed by an assumed volume for each oxide, which the added thickness mostly repeats.", "note": "This is one small glass. Its step scatters from glass to glass by 0.6 to 1.2 V, depending on the layer, so only the mean of many is a prediction. A state's shares are as the DFT code divides it among the atoms, and another division would give other shares.", "zero_of_the_shifts": "The blank only adds HfO₂ to HfO₂, which should shift nothing, yet its vacuum step lies 0.26 ± 0.05 V from that of the stack with no layer, for an unknown cause. So the zero of these shifts is unsure by about that much, and those from the blank were mostly more negative than the measured ones.", "threshold_shift_of_all_cells_V": {"mean": -0.279, "standard_error": 0.066, "cells": 128, "mean_from_the_stack_with_no_layer": -0.014}, "r2SCAN": {"vacuum_step_hafnia_less_silica_eV": -0.64, "slab_gap_eV": 4.407, "highest_filled_state_shares": {"O": 0.94, "Si": 0.0, "Hf": 0.04, "Mg": 0.0, "Th": 0.01}, "lowest_empty_state_shares": {"O": 0.39, "Si": 0.0, "Hf": 0.61, "Mg": 0.0, "Th": 0.0}, "threshold_shift_V": -0.904, "largest_force_left_eV_per_angstrom": 0.056, "dopants": {"Mg": {"effective_coordination_number": 4.1, "oxygen_bond_angstrom": 1.993, "share_of_its_oxygens_on_Si": 0.6, "share_of_its_oxygens_on_Hf": 0.53}, "Th": {"effective_coordination_number": 6.42, "oxygen_bond_angstrom": 2.373, "share_of_its_oxygens_on_Si": 0.58, "share_of_its_oxygens_on_Hf": 0.71}}, "Si_O_Si_bridges": 37, "oxygens_on_one_Si": 22, "O_O_bonds": 0}, "structure_from_the_learned_potentials": {"cell_angstrom": [10.5, 10.5, 29.0], "elements": "O Si Si Si O O O Si O O O O O O O Si O O Si Si O O Si O O Si O O Si O Si O Si O Si O O O Si O O O O O Si Si O O O Si O O O O Si O O Si O O O O O Si O Si O Si Si Si O O O O O Hf O Hf O O Hf Hf Hf Hf Hf O O O Hf O O O O Hf O Hf O O O O O O O O O O O O O Hf O Hf Hf O Hf Hf O O O O Hf Hf O O O Hf O O Hf O Hf Hf Hf O O O Hf O O O O Hf O O O Mg O O O Th O O Mg O Mg Th Mg O O Th O O Th O", "tags": "11101010011010101100010010001110100001111110111101101010100001010011101011112111111121212122222122121222122212212221111121112221112222112212212111111111111111111111", "positions_angstrom": [[0.141, 0.424, 12.063], [6.201, 8.374, 10.335], [3.144, 9.081, 10.39], [6.634, 8.382, 7.496], [6.359, 7.602, 14.282], [3.826, 2.789, 8.81], [4.524, 8.218, 10.355], [9.465, 2.589, 8.263], [0.504, 2.255, 7.799], [10.35, 8.697, 13.316], [2.064, 8.355, 9.347], [0.215, 10.23, 7.757], [3.881, 0.155, 10.187], [9.564, 5.928, 6.076], [10.379, 7.961, 18.026], [0.152, 10.073, 6.121], [6.879, 2.109, 14.583], [3.851, 8.253, 14.666], [8.408, 1.641, 5.826], [4.251, 2.934, 7.271], [5.741, 6.997, 7.497], [5.362, 0.378, 13.405], [5.97, 5.375, 7.418], [7.142, 5.053, 6.355], [6.923, 6.913, 10.404], [5.689, 0.572, 6.089], [8.088, 7.968, 6.952], [10.138, 7.206, 8.386], [8.262, 1.599, 13.898], [2.541, 4.938, 11.954], [6.725, 5.295, 10.362], [8.391, 1.663, 7.461], [3.268, 1.737, 9.981], [6.766, 9.087, 8.938], [2.854, 0.858, 6.134], [1.548, 0.157, 5.462], [4.211, 0.313, 5.419], [1.655, 1.313, 9.878], [0.578, 7.616, 9.676], [1.575, 3.401, 14.793], [0.162, 4.112, 12.214], [6.591, 2.07, 10.842], [6.602, 5.358, 17.857], [4.683, 4.481, 6.971], [0.252, 7.434, 14.366], [5.309, 1.566, 14.509], [6.173, 0.36, 18.815], [8.602, 2.308, 12.473], [3.076, 2.492, 6.209], [4.943, 7.044, 14.713], [0.758, 6.303, 10.625], [6.43, 4.784, 8.854], [10.337, 8.711, 10.63], [9.149, 4.119, 7.867], [0.525, 9.389, 11.943], [2.651, 0.53, 7.744], [2.189, 9.203, 11.738], [9.586, 7.378, 6.853], [9.504, 0.503, 5.428], [8.792, 3.213, 5.428], [6.974, 1.133, 5.238], [3.45, 2.402, 11.443], [6.045, 9.573, 6.583], [6.79, 4.071, 16.843], [5.433, 1.809, 7.125], [8.686, 4.574, 6.373], [8.312, 10.483, 13.954], [8.021, 2.749, 10.984], [1.017, 5.454, 11.999], [1.196, 0.878, 8.378], [6.551, 9.356, 11.534], [10.424, 8.464, 5.956], [1.339, 5.15, 19.622], [5.06, 5.399, 19.885], [7.187, 2.985, 17.997], [1.408, 6.508, 18.163], [10.225, 1.326, 21.947], [3.274, 4.015, 19.629], [4.941, 8.24, 19.859], [10.435, 2.885, 17.919], [5.034, 6.715, 18.292], [10.024, 4.127, 19.603], [10.169, 9.099, 19.68], [6.896, 9.185, 19.532], [6.725, 5.105, 23.336], [1.569, 2.649, 20.103], [4.976, 9.057, 23.7], [3.003, 2.837, 17.872], [4.976, 7.689, 22.23], [4.385, 5.634, 13.962], [3.221, 3.854, 21.75], [6.725, 6.572, 21.941], [10.228, 3.854, 21.753], [10.224, 5.103, 23.338], [3.223, 1.325, 21.944], [10.181, 10.244, 15.175], [4.972, 3.807, 23.7], [1.478, 9.053, 23.701], [6.867, 7.906, 17.942], [10.224, 6.573, 21.945], [3.045, 8.024, 17.919], [1.477, 3.806, 23.712], [1.474, 0.996, 23.762], [8.475, 1.0, 23.761], [7.953, 4.401, 15.812], [8.471, 6.251, 23.759], [6.732, 3.852, 21.752], [4.976, 0.998, 23.754], [4.926, 2.781, 19.955], [4.975, 2.439, 22.229], [6.732, 9.102, 21.746], [1.479, 1.504, 18.369], [1.474, 7.688, 22.227], [1.474, 6.25, 23.759], [8.476, 7.69, 22.227], [4.227, 4.204, 12.465], [1.25, 10.428, 19.668], [4.668, 0.953, 15.885], [9.665, 1.896, 14.757], [1.522, 7.872, 20.057], [10.225, 10.35, 23.333], [3.015, 9.23, 19.563], [3.273, 0.229, 18.191], [1.511, 5.646, 16.326], [3.227, 6.574, 21.945], [6.727, 10.353, 23.331], [10.227, 9.102, 21.746], [8.502, 2.653, 20.158], [6.769, 4.204, 19.721], [8.506, 7.986, 20.176], [1.474, 2.441, 22.236], [8.477, 2.443, 22.234], [3.224, 10.35, 23.331], [8.48, 3.808, 23.711], [8.713, 10.267, 19.092], [9.892, 5.536, 17.811], [3.224, 5.102, 23.336], [6.728, 1.324, 21.942], [1.019, 8.42, 15.411], [4.977, 6.25, 23.762], [8.478, 9.056, 23.703], [8.72, 7.362, 17.027], [3.224, 9.102, 21.745], [0.778, 0.337, 16.809], [0.919, 6.364, 13.364], [4.822, 1.565, 17.953], [5.427, 4.996, 11.243], [1.588, 0.392, 14.334], [3.354, 5.448, 18.116], [10.189, 4.203, 15.942], [9.592, 6.643, 15.219], [8.419, 5.206, 19.949], [7.865, 1.413, 18.812], [5.349, 3.526, 16.416], [5.586, 0.588, 11.462], [3.394, 4.42, 15.903], [6.737, 9.315, 13.506], [4.364, 2.824, 13.987], [4.823, 6.455, 16.252], [1.115, 2.189, 12.917], [9.175, 2.36, 9.851], [7.938, 4.399, 10.936], [2.918, 9.788, 15.864], [8.906, 9.09, 16.175]]}, "structure_after_r2SCAN": {"cell_angstrom": [10.5, 10.5, 29.0], "elements": "O Si Si Si O O O Si O O O O O O O Si O O Si Si O O Si O O Si O O Si O Si O Si O Si O O O Si O O O O O Si Si O O O Si O O O O Si O O Si O O O O O Si O Si O Si Si Si O O O O O Hf O Hf O O Hf Hf Hf Hf Hf O O O Hf O O O O Hf O Hf O O O O O O O O O O O O O Hf O Hf Hf O Hf Hf O O O O Hf Hf O O O Hf O O Hf O Hf Hf Hf O O O Hf O O O O Hf O O O Mg O O O Th O O Mg O Mg Th Mg O O Th O O Th O", "tags": "11101010011010101100010010001110100001111110111101101010100001010011101011112111111121212122222122121222122212212221111121112221112222112212212111111111111111111111", "positions_angstrom": [[0.201, 0.52, 11.931], [6.247, 8.39, 10.337], [3.207, 9.043, 10.315], [6.634, 8.382, 7.496], [6.53, 7.605, 13.886], [3.826, 2.789, 8.81], [4.579, 8.178, 10.354], [9.465, 2.589, 8.263], [0.504, 2.255, 7.799], [10.524, 8.802, 13.226], [2.122, 8.261, 9.312], [0.215, 10.23, 7.757], [3.936, 0.105, 10.053], [9.564, 5.928, 6.076], [10.621, 8.096, 17.764], [0.152, 10.073, 6.121], [7.159, 2.163, 14.618], [4.077, 8.44, 14.352], [8.408, 1.641, 5.826], [4.251, 2.934, 7.271], [5.741, 6.997, 7.497], [5.598, 0.5, 13.349], [5.97, 5.375, 7.418], [7.142, 5.053, 6.355], [7.007, 6.95, 10.382], [5.689, 0.572, 6.089], [8.088, 7.968, 6.952], [10.138, 7.206, 8.386], [8.479, 1.675, 13.815], [2.404, 4.629, 11.786], [6.778, 5.347, 10.33], [8.391, 1.663, 7.461], [3.324, 1.679, 9.936], [6.766, 9.087, 8.938], [2.854, 0.858, 6.134], [1.548, 0.157, 5.462], [4.211, 0.313, 5.419], [1.698, 1.322, 9.864], [0.607, 7.589, 9.666], [1.925, 3.425, 14.621], [0.083, 4.392, 12.699], [6.633, 2.158, 10.778], [7.124, 5.787, 17.4], [4.683, 4.481, 6.971], [0.562, 7.575, 14.236], [5.593, 1.722, 14.402], [6.531, 0.712, 18.494], [8.692, 2.409, 12.398], [3.076, 2.492, 6.209], [5.09, 7.171, 14.368], [0.734, 6.275, 10.635], [6.43, 4.784, 8.854], [10.408, 8.75, 10.565], [9.149, 4.119, 7.867], [0.612, 9.494, 11.832], [2.651, 0.53, 7.744], [2.259, 9.274, 11.634], [9.586, 7.378, 6.853], [9.504, 0.503, 5.428], [8.792, 3.213, 5.428], [6.974, 1.133, 5.238], [3.599, 2.292, 11.406], [6.045, 9.573, 6.583], [7.17, 4.383, 16.506], [5.433, 1.809, 7.125], [8.686, 4.574, 6.373], [8.526, 10.569, 13.815], [8.061, 2.82, 10.948], [1.057, 5.506, 12.053], [1.196, 0.878, 8.378], [6.606, 9.44, 11.465], [10.424, 8.464, 5.956], [1.631, 5.411, 19.286], [5.47, 5.692, 19.465], [7.729, 3.399, 17.677], [1.715, 6.758, 17.824], [10.539, 1.61, 21.608], [3.574, 4.286, 19.31], [5.239, 8.526, 19.534], [10.745, 3.064, 17.59], [5.363, 7.016, 17.932], [10.35, 4.357, 19.236], [10.473, 9.349, 19.331], [7.204, 9.515, 19.206], [7.039, 5.39, 22.996], [1.866, 2.926, 19.781], [5.29, 9.342, 23.361], [3.286, 3.096, 17.598], [5.29, 7.974, 21.89], [4.4, 5.784, 13.664], [3.535, 4.139, 21.41], [7.039, 6.857, 21.602], [10.542, 4.139, 21.413], [10.538, 5.388, 22.999], [3.537, 1.61, 21.605], [10.4, 10.323, 15.034], [5.286, 4.092, 23.361], [1.792, 9.338, 23.362], [7.091, 8.251, 17.633], [10.538, 6.858, 21.606], [3.358, 8.299, 17.561], [1.791, 4.091, 23.373], [1.788, 1.281, 23.423], [8.789, 1.284, 23.422], [8.217, 4.583, 15.334], [8.785, 6.536, 23.42], [7.046, 4.137, 21.413], [5.29, 1.282, 23.415], [5.23, 3.06, 19.622], [5.29, 2.723, 21.889], [7.046, 9.386, 21.407], [1.768, 1.731, 18.088], [1.788, 7.973, 21.887], [1.788, 6.535, 23.42], [8.79, 7.975, 21.888], [4.258, 4.243, 12.314], [1.547, 10.682, 19.399], [4.866, 1.214, 15.752], [9.901, 1.982, 14.617], [1.84, 8.125, 19.714], [10.539, 10.635, 22.993], [3.318, 9.48, 19.252], [3.573, 0.493, 17.937], [1.797, 5.803, 16.024], [3.541, 6.859, 21.606], [7.041, 10.638, 22.992], [10.541, 9.387, 21.406], [8.821, 2.925, 19.836], [7.161, 4.517, 19.395], [8.789, 8.277, 19.826], [1.788, 2.726, 21.897], [8.791, 2.727, 21.894], [3.538, 10.634, 22.992], [8.794, 4.093, 23.371], [9.049, 10.552, 18.741], [10.153, 5.671, 17.476], [3.538, 5.387, 22.997], [7.043, 1.609, 21.602], [1.313, 8.568, 15.269], [5.291, 6.535, 23.423], [8.792, 9.341, 23.363], [8.927, 7.407, 16.854], [3.538, 9.386, 21.405], [1.07, 0.459, 16.596], [1.367, 6.611, 13.221], [5.097, 1.86, 17.744], [5.425, 5.076, 11.128], [1.807, 0.516, 14.085], [3.649, 5.731, 17.841], [10.448, 4.392, 15.535], [9.88, 6.771, 15.009], [8.778, 5.507, 19.665], [8.244, 1.723, 18.424], [5.681, 3.803, 16.349], [5.651, 0.664, 11.406], [3.678, 4.565, 15.714], [6.965, 9.399, 13.385], [4.764, 3.02, 13.821], [5.059, 6.618, 15.92], [1.269, 2.276, 12.78], [9.225, 2.393, 9.846], [7.996, 4.466, 10.899], [3.192, 9.988, 15.613], [9.134, 9.142, 15.949]]}, "run_times": ["melt and quench of 2 cells with the learned potential PET-MAD, 64 runs (164 atoms): 2,047 to 6,307 s each on 4 vCPUs (AMD EPYC, Intel Xeon).", "r²SCAN relaxation, 128 runs (164 atoms): 174 to 1,179 s each on 16 vCPUs (AMD EPYC, Intel Xeon).", "HSE06 single point, 4 runs (164 atoms): 700 to 747 s each on 16 vCPUs (AMD EPYC)."]}